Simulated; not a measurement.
{"formula": "Cs3Ru2Cl9", "space_group": "P6_3/mmc", "property": "Bader charges", "method": {"name": "r²SCAN+rVV10, with Bader's analysis of the density", "program": "our DFT code", "known_error": "In our tests on over 100 crystals, our DFT code's and VASP's mean charges of an element differed by 0.01 e in the median, and by about 0.3 e at most, in perchlorates, where our DFT code's match a calculation with all the electrons."}, "notes": ["Sites are numbered by element in the order of the structure's list, and are given only where an element's atoms differ by 0.05 e or more.", "A Bader charge is not an oxidation state: in a salt it's usually smaller, and in an alloy it also counts how the atoms share the space.", "Our own script averages the atoms' charges, and gives any maximum of the density on a bond between two like atoms of a non-metal or metalloid to those atoms."], "caution": "The crystal's structure or ground state is in some doubt; see the notes after the results.", "values": {"mean_charges_e": {"Cs": 0.87, "Ru": 1.14, "Cl": -0.54}, "charges_of_unlike_sites_e": {"Cl1": -0.5, "Cl2": -0.56}, "mean_basin_volumes_Å3": {"Cs": 34.8, "Ru": 12.9, "Cl": 28.3}}, "structure": {"cell": {"a": 7.183, "c": 17.314}, "sites": [["Cs", "2b", 0, 0, 0.25], ["Cs", "4f", "1/3", "2/3", 0.0756], ["Ru", "4f", "1/3", "2/3", 0.6736], ["Cl", "6h", 0.506, 0.012, 0.25], ["Cl", "12k", 0.1799, 0.3598, 0.595]], "relaxed_in": "r²SCAN+rVV10", "starting_structure": "a measured one from the Crystallography Open Database"}, "ground_state": {"method": "r²SCAN+rVV10", "program": "our DFT code", "energy_above_hull_meV_per_atom": 0, "magnetic_order": "none"}, "notes_on_the_results": {"notes": ["The remaining notes are on the crystal's structure and ground state.", "At its size, the gap in r²SCAN+rVV10 is typically 20 to 40% too narrow, by our tests, and can be under half the real one."]}, "run_times": {"this_property": ["Our DFT code, r²SCAN+rVV10 single point with Bader charges (28 atoms, 81 k-points): 21 s on 16 vCPUs (AMD EPYC)."]}}